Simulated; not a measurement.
{"formula": "AgSbO(SeO3)2", "space_group": "Cmcm", "property": "relaxed structure and formation energy", "method": {"name": "r²SCAN+rVV10", "program": "dft", "known_error": "On layered crystals in our tests, it missed measured formation enthalpies by 0.08 eV per atom and volumes by 1.9% on average. Its competing phases and elements may have used one too. Put on one zero, their energies agreed within 0.13 meV per atom in nine of ten, but about one magnetic run in fifty ended in another state."}, "notes": ["A learned potential took the relaxation's first steps, and DFT finished it. No distortion of lower symmetry was looked for, except any that an order of spins or orbitals brings, so the crystal may be unstable against one.", "The values with spin–orbit coupling rest on a further run, with no atom moved. All the others leave it out.", "The hull is built from a list of measured and predicted phases of these elements, in the same method. Most of those were relaxed by a learned potential and then loosely by DFT, which in a few left the potential's cell as it was.", "In our tests the cohesive energies of 22 transition metals missed by 0.4 eV per atom on average, and a compound carries its elements' errors in proportion.", "A label such as O1 counts that element's sites, in the structure's order.", "The formation energy is relative to fcc Ag, rhombohedral Sb, trigonal Se and O₂ molecules.", "Our list of phases has no other structure of this formula, so none was compared.", "r²SCAN+rVV10 puts Cu's and Ag's filled d levels too high, so such a compound's gap is typically 0.8 to 1.5 eV too narrow, and can close."], "structure": {"cell": {"a": 10.713, "b": 7.802, "c": 7.149}, "sites": [["Ag", "4a", 0, 0, 0], ["Sb", "4b", 0, 0.5, 0], ["Se", "8g", 0.2122, 0.2418, 0.25], ["O", "4c", 0, 0.5945, 0.25], ["O", "8g", 0.1516, 0.046, 0.25], ["O", "16h", 0.1305, 0.3252, 0.056]], "relaxed_in": "r²SCAN+rVV10", "before_relaxation": {"source": "a guess, made by putting other elements into another crystal's structure, and relaxing or resizing it with learned potentials", "space_group": "Cmcm", "cell": {"a": 11.069, "b": 7.964, "c": 7.155}, "sites": [["Ag", "4a", 0, 0, 0], ["Sb", "4b", 0, 0.5, 0], ["Se", "8g", 0.2052, 0.2451, 0.25], ["O", "4c", 0, 0.5937, 0.25], ["O", "8g", 0.1488, 0.0524, 0.25], ["O", "16h", 0.127, 0.3271, 0.0555]]}}, "values": {"formation_energy_eV_per_atom": -0.973, "energy_above_hull_meV_per_atom": 0, "cohesive_energy_eV_per_atom": 3.82, "band_gap_eV": 2.18, "gap_is_direct": true, "least_direct_gap_eV": 2.18, "density_g_per_cm3": 5.55, "volume_Å3_per_atom": 13.58, "magnetic_order": "none", "formation_energy_with_spin_orbit_eV_per_atom": -0.966, "band_gap_with_spin_orbit_eV": 2.15, "least_direct_gap_with_spin_orbit_eV": 2.15, "dimensions_of_bonding": 2, "is_polar": false, "nearest_neighbours_Å": {"Se–O": 1.66, "Sb–O": 1.93, "Ag–O": 2.44}, "neighbours": {"Ag": "8 O (4 at 2.44 and 4 at 2.92 Å)", "Sb": "6 O (2 at 1.93 and 4 at 1.99 Å) [SbO₆ octahedron, angles 86 to 94°]", "Se": "3 O (1 at 1.66 and 2 at 1.76 Å) [SeO₃ trigonal pyramid]", "O1": "2 Sb at 1.93 Å (135° apart)", "O2": "1 Se at 1.66 Å and 2 Ag at 2.44 Å", "O3": "1 Se at 1.76 Å, 1 Sb at 1.99 Å (Se–O–Sb 139°) and 1 Ag at 2.92 Å"}, "shortest_distances_of_other_pairs_Å": {"Ag–Ag": 3.57, "Sb–Sb": 3.57, "Ag–Sb": 3.9}, "lowest_mixture_of_other_formulas": [{"formula": "SeO2", "space_group": "P4_2/mbc", "share_of_atoms": 0.545, "formation_energy_eV_per_atom": -0.753, "structure_is_from": "the Materials Project"}, {"formula": "AgSbO3", "space_group": "Fd-3m", "share_of_atoms": 0.455, "formation_energy_eV_per_atom": -1.195, "structure_is_from": "the Materials Project"}], "energy_above_that_mixture_meV_per_atom": -19}, "notes_on_the_results": {"notes": ["Through its 8 O, Ag shares edges with 2 Ag, 2 Sb and 4 Se. Through its 6 O, Sb shares edges with 2 Ag, and corners with 2 Sb (Sb–O–Sb 135°) and 4 Se. Through its 3 O, Se shares edges with 2 Ag, and corners with 2 Sb.", "The strongest bonds, judged by their lengths, form layers, and the shortest contact between those is Se–O at 2.79 Å.", "The relaxed crystal is itself among the listed phases, one built by analogy with a form of AgTaSe₂O₇.", "No moments survive from a start with parallel spins.", "The band gap is direct, at the zone-boundary point k = (1, 0, 0). Here k is in the reciprocal axes of the conventional cell."]}, "run_times": {"relaxation_and_ground_state": ["The learned potential PET-MAD, first guess at the structure, which DFT may not use (22 atoms): 11 s on 4 vCPUs (Intel Xeon).", "r²SCAN+rVV10 single point, 2 runs (22 atoms): 10 s (3×3×3 k-mesh) and 30 s (36 k-points, spin-polarised) on 4 vCPUs (AMD EPYC).", "r²SCAN+rVV10 relaxation, 2 runs (22 atoms): 15 s (144 k-points, 2 steps) and 18 s (36 k-points, 10 steps) on 16 vCPUs (AMD EPYC).", "r²SCAN+rVV10 single point with band energies (22 atoms, 36 k-points, bands at 53 k-points): 12 s on 16 vCPUs (AMD EPYC).", "r²SCAN+rVV10 single point with band energies (22 atoms, 36 k-points, bands at 4 k-points): 14 s on 4 vCPUs (AMD EPYC).", "r²SCAN+rVV10+SOC single point with band energies (22 atoms, 3×3×3 k-mesh, bands at 10 k-points): 20 s on 16 vCPUs (AMD EPYC).", "Together these used 22 vCPU-minutes."]}}